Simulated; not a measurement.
{"formula": "AuSb2H4F16", "space_group": "P-1", "property": "Mössbauer parameters", "of": {"nucleus": "121Sb"}, "method": {"name": "r²SCAN+rVV10", "program": "dft", "known_error": "In our tests its isomer shifts missed 16 measured ones by 0.5 mm/s on average, and its quadrupole couplings missed 83 measured ones of various elements, three of them Sb's, by 10% in the median."}, "notes": ["The parameters are for atoms at rest. Velocities are for the γ ray of 37.13 keV. The coupling is eQVzz, for the ground level's tabulated quadrupole moment Q of −543 mb (Stone, IAEA, INDC(NDS)-0833, 2021).", "The hyperfine field rests on the calculated magnetic order, leaves out its orbital and dipolar parts, and isn't given as a value. At Sb in Pd₂MnSb it was 15% too large (Phys. Rev. C 13, OSTI 7362589).", "The isomer shift is against InSb, from the density at the nucleus by a straight line that is fitted to the measured shifts of 16 sites. In our tests that line put InSb itself at +0.47 mm/s, and not at zero. How well it ranks similar crystals hasn't been tested.", "Spin–orbit coupling is left out, which can move the gradients at and beside Au and Sb. In our tests it moved some heavy elements' by next to nothing, and Bi's in Bi₂Se₃ by over half.", "The gradients are those of the magnetic state, whose order, uneven filling of the orbitals or slight distortion can give a site a gradient or an asymmetry that the structure's symmetry forbids.", "The remaining notes are on the crystal's structure and ground state.", "Without a U, the gap in r²SCAN+rVV10 of a compound with moments on an open d shell can be several times too narrow.", "With spin–orbit coupling a gap in r²SCAN+rVV10 is usually too narrow, so it needn't be nearer the real one than the gap without.", "r²SCAN+rVV10 can choose the wrong magnetic order, or give one to a crystal that really has none."], "caution": "The crystal's structure or ground state is in some doubt; see the notes after the results.", "structure": {"cell": {"a": 5.509, "b": 5.492, "c": 9.115, "alpha": 90.09, "beta": 84.5, "gamma": 87.93}, "sites": [["Au", "1a", 0, 0, 0], ["Sb", "2i", 0.4249, 0.2932, 0.7383], ["H", "2i", 0.0871, 0.2545, 0.462], ["H", "2i", 0.123, 0.2276, 0.2457], ["F", "2i", 0.0043, 0.7224, 0.6227], ["F", "2i", 0.1767, 0.233, 0.6109], ["F", "2i", 0.208, 0.1891, 0.1451], ["F", "2i", 0.1818, 0.4561, 0.8652], ["F", "2i", 0.3093, -0.0075, 0.8385], ["F", "2i", 0.3492, 0.6878, 0.1202], ["F", "2i", 0.3535, 0.9015, 0.3828], ["F", "2i", 0.4783, 0.4186, 0.3554]], "relaxed_in": "r²SCAN+rVV10", "starting_structure": "a measured one from the Crystallography Open Database"}, "values": {"sites": {"Sb": {"isomer_shift_mm_per_s": 9.81, "quadrupole_coupling_mm_per_s": 2.91, "Vzz_1e21_V_per_m2": -6.64, "asymmetry": 0.71, "Vzz_axis": "towards a neighbouring F", "contact_hyperfine_field_T": null}}}, "ground_state": {"method": "r²SCAN+rVV10", "program": "dft", "energy_above_hull_meV_per_atom": 0, "magnetic_order": "ferromagnetic", "kind_of_order_is_decided_in_this_method": false}, "notes_on_the_results": {"notes": ["At Sb the calculation gives a contact hyperfine field of +0.6 T, counted as positive along the crystal's net spin moment.", "By Löwdin's projections, Sb's valence shell holds 0.88 s and 1.46 p electrons, of which the p orbital along the axis of Vzz holds 0.49 electrons, and the two across it 0.49 each on average. These counts move charge from anions to cations, so they compare only between sites with like neighbours, and to about 0.03 electron. In our tests an imbalance of under 0.2 electron followed the gradient poorly. In a few test crystals an s electron was worth about −19 mm/s of shift, and a p electron +1.", "The remaining notes are on the crystal's structure and ground state.", "Its volume ends 8% smaller and its cell's b ends 6% shorter than in the measured structure from which it began. The calculation leaves out thermal and zero-point expansion.", "The magnetic order is undecided, since the lowest states are too close to rank with confidence.", "The gap depends on the order: in r²SCAN+rVV10 and on the same k-points, another state, with opposed spins and no net moment, has a gap that is 0.08 eV wider."]}, "run_times": {"this_property": ["r²SCAN+rVV10 single point with electric field gradients (23 atoms, 144 k-points, spin-polarised): 50 s on 16 vCPUs (AMD EPYC).", "r²SCAN+rVV10 single point (23 atoms, 144 k-points, spin-polarised): 66 s on 16 vCPUs (AMD EPYC).", "Together these used 31 vCPU-minutes."]}}